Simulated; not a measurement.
{"formula": "SnSe", "space_group": "Pnma", "property": "core-level binding energy in X-ray photoemission", "of": {"line": "Se 3d5/2"}, "method": {"name": "HSE06 without the valence electrons' spin–orbit coupling, with a core electron taken out of one atom in a supercell of 64 atoms, and the valence electrons relaxed (ΔSCF)", "program": "dft", "known_error": "In our tests without moments, this calculation in HSE06 put 15 measured lines of elements past Ti too low by 0.4 to 2.8 eV, so only differences between one element's crystals should be set against measurements."}, "notes": ["The hole leaves the supercell charged. The DFT code adds 0.11 eV for its periodic images, with the electrons' permittivity of 14.2 to 16.2 that it gives in r²SCAN.", "Counted from the valence band's top, an energy tells as much of that top as of the atom's charge, and a spectrum that is counted from the Fermi level would lie higher.", "The energies are the calculation's own, with no measured line to set their scale. In the supercell, the DFT code's search for a lower state of the electrons was off. Satellites, vibrations and surfaces are left out."], "caution": "The crystal's structure or ground state is in some doubt; see the notes after the results.", "structure": {"cell": {"a": 11.528, "b": 4.121, "c": 4.577}, "sites": [["Sn", "4c", 0.1179, 0.25, 0.1162], ["Se", "4c", 0.3536, 0.25, 0.0145]], "relaxed_in": "r²SCAN+rVV10", "starting_structure": "a calculated one from the Materials Project"}, "values": {"binding_energy_from_the_valence_band_top_eV": 52.8, "counted_from": "the valence band's top"}, "ground_state": {"method": "r²SCAN+rVV10", "program": "dft", "energy_above_hull_meV_per_atom": 0, "magnetic_order": "none"}, "notes_on_the_results": {"notes": ["The same calculation in plain r²SCAN gives 53.93 eV. Part of that difference is the core's own, and alike in all of the element's crystals.", "The remaining notes are on the crystal's structure and ground state.", "At its size, the gap in r²SCAN+rVV10 is typically 20 to 40% too narrow, by our tests, and can be under half the real one."]}, "run_times": {"this_property": ["HSE06 single point (8 atoms, 72 k-points): 27 s on 16 vCPUs (AMD EPYC).", "r²SCAN DFPT permittivity and Born charges with their ground state (8 atoms, 168 k-points, 440-point k-mesh for the density and further k-points of its own for the field's response): 94 s on 16 vCPUs (AMD EPYC).", "pydefect, image-charge correction: 2 s on 4 vCPUs (AMD EPYC).", "HSE06 ΔSCF core-level binding energy from a ground state and a spin-polarised core-hole run (64 atoms, 9 k-points): 1.9 h on 32 vCPUs (Intel Xeon).", "r²SCAN+rVV10 single point (8 atoms, 72 k-points): 12 s on 4 vCPUs (AMD EPYC).", "r²SCAN single point (8 atoms, 72 k-points): 13 s on 4 vCPUs (AMD EPYC).", "r²SCAN ΔSCF core-level binding energy from a ground state and a spin-polarised core-hole run (64 atoms, 9 k-points): 4.7 min on 16 vCPUs (AMD EPYC).", "Together these used 63 vCPU-hours."]}}